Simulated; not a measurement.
{"formula": "C17H16N4S", "space_group": "P-1", "property": "orbital make-up of the electronic states", "method": {"name": "r²SCAN+rVV10, with Löwdin's projections of the states", "program": "our DFT code", "known_error": "In our tests on 61 crystals, our DFT code and VASP agreed within 0.05 eV on a centre and 1 point on a share nine times in ten, but another choice of orbitals often changes a share by 10 to 60% of itself, and typically moves a centre by 0.1 eV, or by 0.3 for an early metal's d and 0.7 for a metal's p."}, "notes": ["Our DFT code projects the states on free atoms' orbitals, made orthogonal by Löwdin's method, and our own script averages over energy, so counts and shares are approximate.", "A shell's centre is the mean energy of the middle 80% of its filled states, over all its element's atoms, and its marks are the means around their 10% and 90% points. Its count includes its share of the bonds, so a formally empty shell has one too.", "Energies are from the valence-band top, and states are counted down to −12 eV. A shell may have gaps between its marks, so its centre is a mean and needn't be a level. Weight in a distant band can pull a mark far out, and the centre too.", "The shares of the highest filled and the lowest empty state are means over any states that are degenerate with them. Those within 0.3 eV can differ, since a flatter band nearby can outweigh that state.", "The rest of the states lies in shells that aren't named, such as most elements' outer s, or in no orbital, as between the atoms."], "caution": "Some of these results are doubtful; see the notes after them.", "structure": {"cell": {"a": 8.428, "b": 8.834, "c": 11.233, "alpha": 77.63, "beta": 68.36, "gamma": 70.75}, "sites": [["C", "2i", 0.0017, 0.2949, 0.3682], ["C", "2i", 0.031, 0.8113, 0.4066], ["C", "2i", 0.0911, 0.7853, 0.5141], ["C", "2i", 0.1164, 0.8882, 0.2883], ["C", "2i", 0.1401, 0.3578, 0.3673], ["C", "2i", 0.157, 0.6947, 0.8809], ["C", "2i", 0.1944, 0.3213, 0.4777], ["C", "2i", 0.2252, 0.4554, 0.2622], ["C", "2i", 0.2286, 0.2841, 0.8795], ["C", "2i", 0.2422, 0.8364, 0.4952], ["C", "2i", 0.263, 0.935, 0.2736], ["C", "2i", 0.2667, 0.7542, 0.9271], ["C", "2i", 0.3268, 0.9076, 0.3778], ["C", "2i", 0.3357, 0.3715, 0.4786], ["C", "2i", 0.3616, 0.5062, 0.2645], ["C", "2i", 0.3555, 0.8764, 0.8332], ["C", "2i", 0.4195, 0.461, 0.3726], ["H", "2i", 0.0548, 0.3659, 0.1776], ["H", "2i", 0.0638, 0.9086, 0.2098], ["H", "2i", 0.085, 0.6114, 0.9478], ["H", "2i", 0.1342, 0.2372, 0.6689], ["H", "2i", 0.1795, 0.804, 1.0183], ["H", "2i", 0.1812, 0.4961, 0.1787], ["H", "2i", 0.2579, 0.9796, 0.8042], ["H", "2i", 0.2905, 0.8181, 0.5751], ["H", "2i", 0.3286, 0.9926, 0.1815], ["H", "2i", 0.3649, 0.6488, 0.955], ["H", "2i", 0.3746, 0.338, 0.5645], ["H", "2i", 0.4244, 0.582, 0.1835], ["H", "2i", 0.4434, 0.9436, 0.3656], ["H", "2i", 0.4233, 0.9212, 0.8783], ["H", "2i", 0.4519, 0.8226, 0.7468], ["H", "2i", 0.4699, 0.5019, 0.6279], ["N", "2i", 0.0294, 0.6821, 0.7434], ["N", "2i", 0.1099, 0.2373, 0.5849], ["N", "2i", 0.1441, 0.7408, 0.7678], ["N", "2i", 0.1549, 0.2963, 0.8054], ["S", "2i", 0.326, 0.2682, 0.9847]], "relaxed_in": "r²SCAN+rVV10", "starting_structure": "a measured one from the Crystallography Open Database"}, "values": {"filled_shells": {"C 2p": {"electrons_per_atom": 2.7, "centre_eV": -5.09, "lower_mark_eV": -9.4, "upper_mark_eV": -1.7}, "H 1s": {"electrons_per_atom": 0.7, "centre_eV": -5.91, "lower_mark_eV": -10.1, "upper_mark_eV": -3.2}, "N 2p": {"electrons_per_atom": 3.4, "centre_eV": -4.92, "lower_mark_eV": -10.1, "upper_mark_eV": -0.6}, "S 3p": {"electrons_per_atom": 4.4, "centre_eV": -1.63, "lower_mark_eV": -5.7, "upper_mark_eV": -0.2}}, "shares_within_0.3_eV_of_the_valence_band_top_percent": {"S 3p": 36, "C 2p": 32, "N 2p": 30, "H 1s": 1, "the rest": 1}, "shares_within_0.3_eV_of_the_conduction_band_bottom_percent": {"C 2p": 80, "N 2p": 15, "H 1s": 1, "the rest": 3}, "shares_of_the_highest_filled_state_percent": {"C 2p": 48, "N 2p": 30, "S 3p": 20, "the rest": 1}, "shares_of_the_lowest_empty_state_percent": {"C 2p": 80, "N 2p": 16, "H 1s": 1, "the rest": 3}}, "ground_state": {"method": "r²SCAN+rVV10", "program": "our DFT code", "energy_above_hull_meV_per_atom": 202, "magnetic_order": "none"}, "notes_on_the_results": {"notes": ["What a shell has below the lowest energy that is counted, as in the 2s bands of N, O and F, is left out, so its count can be short. That limit may run through a band here, so the marks and centres of H 1s and N 2p may depend on it.", "The remaining notes are on the crystal's structure and ground state.", "Its volume ends 6% smaller than in the measured structure from which it began. The calculation leaves out thermal and zero-point expansion.", "In our tests on crystals of molecules, so narrow a gap in r²SCAN+rVV10 was typically 25 to 40% narrower than HSE06's, which may itself be too narrow."]}, "run_times": {"this_property": ["Our DFT code, r²SCAN+rVV10 single point with density of states (76 atoms, 36 k-points, 336-point k-mesh for the density of states): 8.8 min on 16 vCPUs (Intel Xeon)."]}}